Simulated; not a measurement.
{"formula": "Na3LiH4", "space_group": "Cmmm", "property": "Bader charges", "method": {"name": "r²SCAN, with Bader's analysis of the density", "program": "our DFT code", "known_error": "In our tests on over 100 crystals, our DFT code's and VASP's mean charges of an element differed by 0.01 e in the median, and by about 0.3 e at most, in perchlorates, where our DFT code's match a calculation with all the electrons."}, "notes": ["A Bader charge is not an oxidation state: in a salt it's usually smaller, and in an alloy it also counts how the atoms share the space.", "Our own script averages the atoms' charges, and gives any maximum of the density on a bond between two like atoms of a non-metal or metalloid to those atoms.", "The remaining notes are on the crystal's structure and ground state.", "The gap in r²SCAN is typically 20 to 30% too narrow, by our tests."], "structure": {"cell": {"a": 6.557, "b": 9.249, "c": 3.278}, "sites": [["Na", "2a", 0, 0, 0], ["Na", "4f", 0.25, 0.25, 0.5], ["Li", "2b", 0.5, 0, 0], ["H", "4h", 0.2661, 0, 0.5], ["H", "4i", 0, 0.26, 0]], "relaxed_in": "r²SCAN", "starting_structure": "a calculated one from the Alexandria database"}, "values": {"mean_charges_e": {"Na": 0.82, "Li": 0.9, "H": -0.84}, "mean_basin_volumes_Å3": {"Na": 9.4, "Li": 4.1, "H": 16.8}}, "ground_state": {"method": "r²SCAN", "program": "our DFT code", "energy_above_hull_meV_per_atom": 34, "magnetic_order": "none"}, "run_times": {"this_property": ["Our DFT code, r²SCAN single point with Bader charges (8 atoms, 384 k-points): 4 s on 4 vCPUs (AMD EPYC)."]}}